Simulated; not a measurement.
{"formula": "BaPaNbO6", "space_group": "P-31c", "property": "band gap", "method": {"name": "HSE06, without phonons or spin–orbit coupling, but for the values that name the coupling", "program": "dft", "known_error": "In our three tests on gaps that end in an empty f level, HSE06 without spin–orbit coupling lay 0 to 1.1 eV above the measured optical gap."}, "notes": ["HSE06's band edges were sought on its k-mesh, at points where the ground state's bands lie at or near their edges, and where its own levels pointed to a narrower gap. So a place that symmetry doesn't fix is usually taken from those bands, and is only rough.", "The change that spin–orbit coupling makes to the gap is from HSE06 made self-consistent with it.", "Coordinates of k are in the reciprocal axes of the conventional cell.", "The remaining notes are on the crystal's structure and ground state.", "Few compounds of Pa have been made, so a missing competing phase is likelier than usual."], "values": {"band_gap_eV": 4.94, "gap_type": "indirect", "valence_top_at": "near k = (0.66, −0.33, 0.14)", "conduction_bottom_at": "M", "least_direct_gap_eV": 5.05, "least_direct_gap_at": "near k = (0.6, −0.28, 0.19)", "band_gap_with_spin_orbit_eV": 4.7, "least_direct_gap_with_spin_orbit_eV": 4.75}, "structure": {"cell": {"a": 5.679, "c": 11.046}, "sites": [["Ba", "2b", 0, 0, 0], ["Pa", "2c", "1/3", "2/3", 0.25], ["Nb", "2d", "2/3", "1/3", 0.25], ["O", "12i", 0.0225, 0.3943, 0.6501]], "relaxed_in": "r²SCAN", "starting_structure": "a calculated one from the Alexandria database"}, "ground_state": {"method": "r²SCAN", "program": "dft", "energy_above_hull_meV_per_atom": 53, "band_gap_eV": 3.78, "band_gap_with_spin_orbit_eV": 3.49, "magnetic_order": "none"}, "run_times": {"this_property": ["HSE06 single point with band energies, 2 runs (18 atoms): 53 s (18 k-points, bands at 3 k-points) and 88 s (32 k-points, bands at 2 k-points) on 16 vCPUs.", "HSE06+SOC single point with band energies (18 atoms, 18 k-points, bands at 3 k-points): 3.5 min on 32 vCPUs (Intel Xeon).", "Together these used 2.5 vCPU-hours."]}}